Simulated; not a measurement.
{"formula": "CaAlC", "space_group": "R-3m", "property": "relaxed structure and formation energy", "method": {"name": "r²SCAN+rVV10", "program": "dft", "known_error": "On layered crystals in our tests, it missed measured formation enthalpies by 0.08 eV per atom and volumes by 1.9% on average. Its competing phases and elements may have used any of our builds. Put on one zero, their energies agreed within 0.13 meV per atom in nine of ten, but about one magnetic run in fifty ended in another state."}, "notes": ["A learned potential took the relaxation's first steps, and DFT finished it. No distortion of lower symmetry was looked for, except any that an order of spins or orbitals brings, so the crystal may be unstable against one.", "The hull is built from a list of measured and predicted phases of these elements, in the same method. Most of those were relaxed by a learned potential and then loosely by DFT, which in a few left the potential's cell as it was.", "The states at the Fermi level are averaged over about 0.1 eV.", "The formation energy is relative to fcc Ca, fcc Al and graphite.", "Our list of phases has no other structure of this formula, so none was compared."], "caution": "Some of these results are doubtful; see the notes after them.", "values": {"formation_energy_eV_per_atom": -0.244, "energy_above_hull_meV_per_atom": 94, "cohesive_energy_eV_per_atom": 4.8, "band_gap_eV": 0.0, "states_at_fermi_level_per_eV_per_atom": 0.25, "unenhanced_sommerfeld_coefficient_mJ_per_K2_per_mol_of_atoms": 0.58, "density_g_per_cm3": 2.62, "volume_Å3_per_atom": 16.73, "magnetic_order": "none", "dimensions_of_bonding": 2, "is_polar": false, "nearest_neighbours_Å": {"Al–C": 2.08, "Ca–C": 2.69}, "neighbours": {"Ca": "3 C at 2.69 Å and 3 Al at 3.02 Å", "Al": "4 C (3 at 2.08 and 1 at 2.14 Å), 3 Al at 2.62 Å and 3 Ca at 3.02 Å [AlC₄ tetrahedron, angles 103 to 115°]", "C": "4 Al (3 at 2.08 and 1 at 2.14 Å) and 3 Ca at 2.69 Å"}, "shortest_distances_of_other_pairs_Å": {"Ca–Ca": 3.5}, "lowest_mixture_of_other_formulas": [{"formula": "Ca2C3", "space_group": "C2/m", "share_of_atoms": 0.417, "formation_energy_eV_per_atom": -0.296, "structure_is_from": "our own calculations"}, {"formula": "CaAl2", "space_group": "Fd-3m", "share_of_atoms": 0.375, "formation_energy_eV_per_atom": -0.367, "structure_is_from": "the Materials Project"}, {"formula": "CaAl2C2", "space_group": "P-3m1", "share_of_atoms": 0.208, "formation_energy_eV_per_atom": -0.371, "structure_is_by_analogy": true}], "energy_above_that_mixture_meV_per_atom": 94}, "structure": {"cell": {"a": 3.503, "c": 28.339}, "sites": [["Ca", "6c", 0, 0, 0.1088], ["Al", "6c", 0, 0, 0.3628], ["C", "6c", 0, 0, 0.2873]], "relaxed_in": "r²SCAN+rVV10", "before_relaxation": {"source": "a calculated one from the Alexandria database", "space_group": "R-3m", "cell": {"a": 3.523, "c": 28.526}, "sites": [["Ca", "6c", 0, 0, 0.1084], ["Al", "6c", 0, 0, 0.3629], ["C", "6c", 0, 0, 0.2873]]}}, "notes_on_the_results": {"notes": ["Through its 3 C, Ca shares edges with 3 Al, and corners with 6 Ca (Ca–C–Ca 81°) and 6 Al. Through its 4 C, Al shares edges with 3 Ca and 3 Al, and corners with 6 Ca and 6 Al (Al–C–Al 115°).", "The strongest bonds, judged by their lengths, form layers, and the shortest contact between those is Ca–Ca at 3.85 Å.", "No moments survive from a start with parallel spins.", "It has no gap, as the valence and conduction bands overlap, by at least 0.50 eV.", "The Ca–Ca contact of 3.85 Å isn't counted as a bond, but is at most 5% longer than the bonds in Ca metal, so the crystal's bonding may well be three-dimensional after all."]}, "run_times": {"relaxation_and_ground_state": ["The learned potential PET-MAD, first guess at the structure, which DFT may not use (6 atoms): 18 s on 4 vCPUs (AMD EPYC).", "r²SCAN+rVV10 single point, 4 runs (6 atoms): from 5 s (1,024 k-points) to 13 s (432 k-points, spin-polarised, light settings) on 4 vCPUs, summing to 37 s.", "r²SCAN+rVV10 relaxation (6 atoms, 432 k-points, 6 steps): 7 s on 16 vCPUs (Intel Xeon).", "r²SCAN+rVV10 single point with band energies, 2 runs (6 atoms, 578 k-points): 6 s (bands at 267 k-points) and 6 s (bands at 779 k-points) on 16 vCPUs (AMD EPYC).", "r²SCAN+rVV10 single point with band energies, 2 runs (6 atoms, 578 k-points): 11 s (bands at 23 k-points) and 11 s (bands at 12 k-points) on 4 vCPUs (Intel Xeon).", "Together these used 10 vCPU-minutes."]}}